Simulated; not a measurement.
{"formula": "CH6Cl3PZn", "space_group": "P1", "property": "relaxed structure and formation energy", "method": {"name": "r²SCAN+rVV10", "program": "dft", "known_error": "On molecular and organic crystals with hydrogen in our tests, none with a Hubbard U, it put 14 formation energies 0.1 eV per atom below their measured enthalpies, and made volumes 5% too small, on average. Its competing phases and elements may have used any of our builds. Put on one zero, their energies agreed within 0.13 meV per atom in nine of ten, but about one magnetic run in fifty ended in another state."}, "notes": ["DFT took every step of the relaxation. No distortion of lower symmetry was looked for, except any that an order of spins or orbitals brings, so the crystal may be unstable against one.", "The hull is built from a list of measured and predicted phases of these elements, in the same method. Most of those were relaxed by a learned potential and then loosely by DFT, which in a few left the potential's cell as it was.", "The formation energy leaves out zero-point energy, which matters with so much hydrogen.", "The groups are judged by their atoms' distances, and leave out bonds to metals.", "A label such as Zn1 counts that element's sites, in the structure's order.", "Our list of phases has no other structure of this formula, so none was compared.", "The gap in r²SCAN+rVV10 is typically 20 to 30% too narrow, by our tests."], "caution": "Some of these results are doubtful; see the notes after them.", "structure": {"cell": {"a": 6.749, "b": 7.333, "c": 14.324, "alpha": 91.42, "beta": 95.94, "gamma": 94.81}, "sites": [["Zn", "1a", 0, 0, 0], ["Zn", "1a", -0.1526, 0.4617, 0.5591], ["Zn", "1a", 0.3457, 0.5853, 0.5062], ["Zn", "1a", 0.4686, 0.7829, 0.0536], ["C", "1a", 0.144, 0.371, 0.2284], ["C", "1a", 0.3728, 1.2896, 0.7291], ["C", "1a", 0.9035, 0.4394, 0.824], ["C", "1a", 0.828, 0.9069, 0.3097], ["P", "1a", 0.3678, 0.2584, 0.2488], ["P", "1a", 0.3748, 1.0696, 0.7792], ["P", "1a", 0.8237, 0.4843, 0.9369], ["P", "1a", 0.8265, 0.9857, 0.4285], ["H", "1a", -0.0396, 0.8329, 0.3047], ["H", "1a", 0.0325, 0.2823, 0.1842], ["H", "1a", 0.0024, 0.0976, 0.4559], ["H", "1a", 0.1786, 0.4971, 0.1924], ["H", "1a", 0.0521, 0.5081, 0.8216], ["H", "1a", 0.3332, 0.0932, 0.2942], ["H", "1a", 0.2473, 0.2869, 0.6744], ["H", "1a", 0.1838, 0.0049, 0.8008], ["H", "1a", 0.5199, 0.3652, 0.3045], ["H", "1a", 0.4402, 0.9422, 0.7174], ["H", "1a", 0.4386, 0.214, 0.1634], ["H", "1a", 0.5115, 0.3202, 0.6976], ["H", "1a", 0.5075, 1.0748, 0.8609], ["H", "1a", 0.6532, 0.5812, 0.9266], ["H", "1a", 0.356, 0.3923, 0.7835], ["H", "1a", 0.766, 0.3219, 0.9798], ["H", "1a", 0.6625, 0.0858, 0.4387], ["H", "1a", 0.6947, 0.815, 0.2886], ["H", "1a", 0.8004, 0.4962, 0.7711], ["H", "1a", 0.9059, 0.2926, 0.8117], ["H", "1a", 0.8159, 0.8394, 0.4888], ["H", "1a", 0.9696, 0.5813, 0.9995], ["H", "1a", 0.8324, 1.0242, 0.2643], ["H", "1a", 1.0902, 0.4031, 0.2956], ["Cl", "1a", -0.1764, 0.4662, 0.4029], ["Cl", "1a", 0.2032, 0.2526, 0.9887], ["Cl", "1a", 0.1743, 0.8445, 0.1174], ["Cl", "1a", 0.3554, 0.7182, 0.9037], ["Cl", "1a", 0.6271, 0.6554, 0.6147], ["Cl", "1a", 0.3436, 0.7688, 0.3853], ["Cl", "1a", 0.3269, 0.2838, 0.4763], ["Cl", "1a", 0.6238, 0.5706, 0.1318], ["Cl", "1a", 0.7014, 0.043, 0.0713], ["Cl", "1a", 0.8714, 0.8919, 0.859], ["Cl", "1a", 1.1266, 0.6591, 0.6131], ["Cl", "1a", 0.841, 0.1907, 0.6253]], "relaxed_in": "r²SCAN+rVV10", "before_relaxation": {"source": "a calculated one from the Alexandria database", "space_group": "P1", "cell": {"a": 6.839, "b": 8.156, "c": 15.446, "alpha": 94.93, "beta": 93.53, "gamma": 94.8}, "sites": [["Zn", "1a", 0, 0, 0], ["Zn", "1a", 0.0247, 0.4265, 0.5937], ["Zn", "1a", 0.3933, 0.4545, 0.4755], ["Zn", "1a", 0.4842, 0.8442, 0.0657], ["C", "1a", 0.125, 0.4647, 0.16], ["C", "1a", 0.4102, 0.9754, 0.6498], ["C", "1a", 0.7619, 0.3874, 0.8226], ["C", "1a", 0.9475, 0.8334, 0.3451], ["P", "1a", 0.3082, 0.3835, 0.2281], ["P", "1a", 0.3774, 0.8923, 0.7523], ["P", "1a", 0.7392, 0.45, 0.9354], ["P", "1a", 0.9283, 0.9459, 0.4491], ["H", "1a", 0.0769, 0.7628, 0.3503], ["H", "1a", 0.0914, 0.3782, 0.1013], ["H", "1a", 0.1016, 0.0512, 0.469], ["H", "1a", 0.1832, 0.585, 0.1413], ["H", "1a", 0.2149, 0.7723, 0.7444], ["H", "1a", 0.2212, 0.2539, 0.2709], ["H", "1a", 0.2821, 0.0425, 0.6335], ["H", "1a", 0.3375, 0.0172, 0.816], ["H", "1a", 0.3969, 0.5046, 0.2929], ["H", "1a", 0.4227, 0.8732, 0.5998], ["H", "1a", 0.4555, 0.3164, 0.1803], ["H", "1a", 0.5452, 0.0598, 0.6544], ["H", "1a", 0.549, 0.8255, 0.7833], ["H", "1a", 0.5887, 0.5583, 0.9448], ["H", "1a", 0.6165, 0.339, 0.7927], ["H", "1a", 0.6898, 0.3102, 0.9803], ["H", "1a", 0.7694, 0.0459, 0.4475], ["H", "1a", 0.8134, 0.7505, 0.3285], ["H", "1a", 0.8139, 0.4955, 0.7898], ["H", "1a", 0.8662, 0.2927, 0.8167], ["H", "1a", 0.9094, 0.8383, 0.5158], ["H", "1a", 0.9171, 0.5263, 0.9753], ["H", "1a", 0.9658, 0.9202, 0.2951], ["H", "1a", 0.993, 0.4786, 0.1959], ["Cl", "1a", 0.0417, 0.4151, 0.4404], ["Cl", "1a", 0.1595, 0.2267, 0.9542], ["Cl", "1a", 0.1939, 0.9386, 0.1238], ["Cl", "1a", 0.3508, 0.7343, 0.9342], ["Cl", "1a", 0.3753, 0.4648, 0.6256], ["Cl", "1a", 0.4775, 0.7003, 0.4259], ["Cl", "1a", 0.5006, 0.2253, 0.4111], ["Cl", "1a", 0.6136, 0.6492, 0.142], ["Cl", "1a", 0.7148, 0.0744, 0.0782], ["Cl", "1a", 0.865, 0.8277, 0.8881], ["Cl", "1a", 0.9072, 0.661, 0.643], ["Cl", "1a", 0.9253, 0.176, 0.6322]]}}, "values": {"formation_energy_eV_per_atom": -0.604, "energy_above_hull_meV_per_atom": 0, "cohesive_energy_eV_per_atom": 3.18, "band_gap_eV": 4.81, "gap_is_direct": true, "least_direct_gap_eV": 4.81, "density_g_per_cm3": 2.09, "volume_Å3_per_atom": 14.63, "magnetic_order": "none", "covalent_groups_of_non_metals_per_formula_unit": {"CH6P": 1}, "dimensions_of_bonding": 1, "is_polar": true, "nearest_neighbours_Å": {"C–H": 1.09, "P–H": 1.4, "Zn–Cl": 2.21}, "neighbours": {"Zn1, Zn2, Zn3 and Zn4": "4 Cl at 2.21 to 2.39 Å [ZnCl₄ tetrahedron, angles 93 to 128°]", "C1, C2, C3 and C4": "3 H at 1.09 Å and 1 P at 1.78 to 1.79 Å", "P1, P2, P3 and P4": "3 H at 1.40 Å and 1 C at 1.78 to 1.79 Å", "H1, H2, H4, H5, H7, H12, H15, H18, H19, H20, H23 and H24": "1 C at 1.09 Å", "H3, H6, H8, H9, H10, H11, H13, H14, H16, H17, H21 and H22": "1 P at 1.40 Å", "Cl1, Cl2, Cl4, Cl6, Cl7, Cl8, Cl10 and Cl12": "1 Zn at 2.21 to 2.23 Å", "Cl3, Cl5, Cl9 and Cl11": "2 Zn at 2.32 to 2.39 Å (100 to 113° apart)"}, "shortest_distances_of_other_pairs_Å": {"Zn–Zn": 3.57}, "lowest_mixture_of_other_formulas": [{"formula": "PH4Cl", "space_group": "P4/nmm", "share_of_atoms": 0.375, "formation_energy_eV_per_atom": -0.321, "structure_is_by_analogy": true}, {"formula": "C4H12PCl", "space_group": "P6_3mc", "share_of_atoms": 0.375, "formation_energy_eV_per_atom": -0.318, "structure_is_by_analogy": true}, {"formula": "ZnCl2", "space_group": "P4_2/nmc", "share_of_atoms": 0.25, "formation_energy_eV_per_atom": -1.424, "structure_is_from": "the Materials Project"}], "energy_above_that_mixture_meV_per_atom": -9}, "notes_on_the_results": {"notes": ["The crystal's relaxation moved far from the starting structure.", "Through its 4 Cl, each Zn shares corners with 2 Zn (Zn–Cl–Zn 100 to 113°). That count leaves out C and P.", "The strongest bonds, judged by their lengths, form chains and separate CH₆P groups, and the shortest contact between those is H–Cl at 2.32 Å. Between atoms other than H it is P–Cl at 3.15 Å.", "Started from a learned potential's guess instead, DFT ends with 48 of the 48 atoms over 0.15 Å from the places that are given, by up to 3.47 Å for H, in a cell that is strained by up to 4%. That is 274 meV higher for all 48 atoms together, though on another k-mesh.", "The formation energy is relative to hcp Zn, graphite, black P (measured enthalpies usually start from red P or else from white P, which lies higher), H₂ molecules and Cl₂ molecules.", "No moments survive from a start with parallel spins.", "The band gap is direct, at Γ."]}, "run_times": {"relaxation_and_ground_state": ["The learned potential PET-MAD, first guess at the structure, which DFT may not use (48 atoms): 70 s on 4 vCPUs (AMD EPYC).", "r²SCAN+rVV10 single point, 2 runs (48 atoms, spin-polarised): 21 s (12 k-points) and 29 s (18 k-points) on 16 vCPUs (Intel Xeon).", "r²SCAN+rVV10 relaxation, 6 runs (48 atoms): from 18 s (12 k-points, 2 steps) to 85 s (18 k-points, 12 steps) on 16 vCPUs, summing to 5.2 min.", "r²SCAN+rVV10 single point with band energies, 2 runs (48 atoms, 16 k-points): 23 s (bands at 7 k-points) and 42 s (bands at 60 k-points) on 16 vCPUs (Intel Xeon).", "Together these used 2.0 vCPU-hours."]}}